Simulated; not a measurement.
{"film": "amorphous Ga–Zn oxide (Ga:Zn = 2:1)", "defect": "an oxygen vacancy", "method": "Plane-wave PAW DFT in VASP 6.6.1, with the potentials In_d, Ga_d_GW, Zn, O and H, at 450 eV, in a periodic amorphous cell of about 72 metal atoms, made self-consistent at the one k-point (¼, ¼, ¼). Each run begins with a rough one in PBEsol, which in a charged cell gives a BRMIX warning, as it starts from neutral atoms. Every run is a single point at a structure that r²SCAN relaxed in our DFT code, in a cell that a learned potential had quenched. A defect's structure is a minimum from a search about one site. It needn't be the lowest there, nor its charge the stable one. The cell has one defect for about 100 O, and a uniform background cancels any charge. Its O are matched to the perfect film's by the least movement, which also names any vacant site, and a distance from the defect is from the nearest of that site and its H. r²SCAN and LAK are meta-GGAs, and HSE06 is a screened hybrid. A quadrupole coupling, as NMR sees it, is C_Q = eQV_zz/h, where V_zz is the largest principal value in size of the electric field gradient at the nucleus, with the atoms at rest and no spin. η is that tensor's asymmetry, from 0 to 1, and near 1 the sign of C_Q means little. Q is 2.85783 for ²H, −25.58 for ¹⁷O, 772 for ¹¹⁵In, 107 for ⁷¹Ga and 122 for ⁶⁷Zn, in mb (Pyykkö, Mol. Phys. 116, 1328, 2018), the last good to 8%. The cores are frozen, so their polarisation is left out. The atoms described are any H, any hydroxyl's O, the nearest metal to any H on metal and, where electrons are trapped, the nearby metal or pair of metals whose spheres gain most s electrons in r²SCAN. Beside an H, those must also match the metals that hold the electrons in our DFT code. If that leaves no O or no metal, the most changed one is added, which is that within 4 Å whose 1s level the defect moves most, up or down. In, Ga and Zn count as bonded to O within 2.65, 2.35 and 2.5 Å, and to H within 2.45, 2.2 and 2.25, and H to O within 1.3.", "film's_making": "The film is modelled by 8 cubic, periodic and stoichiometric cells of 168 atoms, with no surface and no hydrogen of their own. A learned potential cooled each from a melt, at 10 K/ps from 1,900 to 700 K, at no pressure. r²SCAN relaxed the cells to zero pressure, though a cube keeps a shear stress of about 1 GPa, and aged them: it put a vacancy (neutral, and +2) or a proton at each O, or a hydride beside each metal atom, relaxed, undid that and relaxed again, and kept any form that was over 0.04 eV lower with no O–O or metal–metal bond. A wider search can still find lower ones. A sputtered or ALD film isn't made so, and its structure may differ.", "known_errors": "Against PySCF's r²SCAN with all electrons in 11 small molecules, the gradients at In, Ga and Zn were on average 10 to 12% too small with the usual potentials, and 2 to 4% with semicore ones, which free the next s and p shells. With either they were about 4% too small at O, and 3% too large at H. In four cells of amorphous InGaZnO₄, semicore potentials raised In's by 10%, Ga's by 9% and Zn's by 4%. No value here is corrected for that. In five defects' cells with the usual potentials, a cutoff of 600 eV or four k-points moved an element's in r²SCAN by under 1% on average. No larger cell was tried, and no second code has repeated a film.", "lab_check": "Against seven measured couplings of Zn, Ga and O in crystalline oxides and hydroxides, r²SCAN's median miss was 20%, which misses our bar of 15%, LAK's 20% and HSE06's 18%. r²SCAN's were 20 to 26% too small at three Ga, 43% at the one Zn, and up to 17% too large at three O. With semicore potentials, which we tried afterwards, its median miss was 18%. We found none at In or H, or in a film.", "series": "Quadrupole couplings: oxygen vacancies in amorphous Ga–Zn oxide (Ga:Zn = 2:1)", "cell": {"name": "cell 3, site 93", "atoms_with_no_defect": "Ga48 Zn24 O96", "side_Å": 12.69, "film's_density_g/cm³": 5.08}, "charge": "0", "metals_about_the_vacant_site_in_the_perfect_film": "Ga2Zn2", "atoms_within_4_Å_of_the_defect_or_described_below,_by_their_numbers_in_this_cell,_xyz_in_Å": "the vacant site: 0.00 0.00 0.00; Zn 59: 1.67 1.24 0.19; O 110: -0.46 -2.07 -0.16; Ga 21: 0.39 -1.44 -1.64; Ga 40: -0.39 2.07 -0.74; Zn 60: -0.50 -1.50 1.71; O 92: 1.85 0.08 1.79; O 142: 0.14 -0.05 -2.83; O 141: -2.01 1.57 -1.56; O 145: 2.24 -1.60 -1.43; O 113: -0.89 -0.27 3.17; O 90: -2.76 1.23 1.41; O 129: 2.79 1.18 -1.50; O 157: -0.06 2.26 2.67; Ga 28: -1.52 0.67 -3.10; O 121: -3.20 -1.50 -0.04; O 93: 1.09 -2.77 1.97; Ga 39: 1.17 0.99 3.31; Ga 17: 2.56 -1.58 2.09; Zn 69: 1.59 1.40 -3.10; O 104: 0.39 2.89 -2.46; O 117: -0.25 3.81 0.07; Zn 65: -2.16 -3.16 0.17; Ga 27: -1.80 1.46 3.18; Ga 13: -3.82 -0.30 1.13", "nuclei": [{"nucleus": "¹⁷O of atom 90", "is": "the most changed O within 4 Å", "neighbours_(and_how_many_O_each_metal_has)": "Ga at 1.88 Å (4 O), Ga at 1.88 Å (4 O), Ga at 2.03 Å (5 O)", "from_the_defect_Å": 3.34, "in_the_perfect_film": "Ga at 1.94 Å (4 O), Ga at 1.96 Å (4 O), Ga at 1.99 Å (4 O)", "moved_from_there_Å": 0.3, "in_the_perfect_film_in_r²SCAN": {"C_Q_MHz": 3.37, "η": 0.28}, "C_Q_MHz": {"r²SCAN": 5.64, "LAK": 5.36, "HSE06": 5.78}, "η": {"r²SCAN": 0.12, "LAK": 0.13, "HSE06": 0.11}}, {"nucleus": "⁷¹Ga of atom 40", "is": "a metal with a share of the trapped electrons", "neighbours": "O at 1.88, 1.92 and 2.06 Å; nearest metal Zn at 2.41 Å", "from_the_defect_Å": 2.23, "in_the_perfect_film": "O at 1.82, 1.85, 1.85 and 1.96 Å; nearest metal Zn at 2.90 Å", "moved_from_there_Å": 1.16, "s_electrons_gained_in_r²SCAN": 0.15, "in_the_perfect_film_in_r²SCAN": {"C_Q_MHz": 18.1, "η": 0.81}, "C_Q_MHz": {"r²SCAN": 30.6, "LAK": 31.4, "HSE06": 31.5}, "η": {"r²SCAN": 0.82, "LAK": 0.85, "HSE06": 0.83}}, {"nucleus": "⁶⁷Zn of atom 59", "is": "a metal with a share of the trapped electrons", "neighbours": "O at 1.99, 2.02 and 2.26 Å; nearest metal Ga at 2.41 Å", "from_the_defect_Å": 2.09, "in_the_perfect_film": "O at 1.97, 2.00, 2.15, 2.20 and 2.23 Å; nearest metal Ga at 2.90 Å", "moved_from_there_Å": 0.08, "s_electrons_gained_in_r²SCAN": 0.12, "in_the_perfect_film_in_r²SCAN": {"C_Q_MHz": -12.7, "η": 0.23}, "C_Q_MHz": {"r²SCAN": 22.5, "LAK": 23.3, "HSE06": 23.3}, "η": {"r²SCAN": 0.3, "LAK": 0.3, "HSE06": 0.31}}], "other_atoms_within_4_Å": {"columns": "the atom (and its neighbours), its distance from the defect in Å, C_Q in MHz in the perfect film in r²SCAN, the same here in r²SCAN, LAK and HSE06, and η here in r²SCAN", "rows": ["O 110 (GaZn2, was Ga2Zn2) 2.13 2.91 -4.67 4.45 -4.88 0.98", "Ga 21 (4 O, was 5 O) 2.22 -13.5 -18.5 -18.6 -19.4 0.48", "Zn 60 (4 O, was 5 O) 2.33 18.2 -24.0 -24.3 -25.3 0.12", "O 92 (Ga2Zn) 2.57 5.92 5.34 5.02 5.51 0.40", "O 142 (Ga2Zn, was Ga2Zn2) 2.83 3.86 4.41 4.25 4.50 0.46", "O 141 (Ga2Zn) 2.99 4.90 4.39 4.13 4.49 0.47", "O 145 (Ga3) 3.11 3.75 4.07 3.77 4.22 0.92", "O 113 (Ga2Zn) 3.30 5.65 4.68 4.52 4.77 0.21", "O 129 (GaZn3) 3.38 -1.59 1.23 1.23 1.29 1.00", "O 157 (Ga3) 3.50 6.40 6.41 6.08 6.60 0.13", "Ga 28 (4 O) 3.52 -10.1 7.5 7.4 7.7 0.55", "O 121 (GaZn2) 3.54 -4.50 5.30 4.94 5.46 0.83", "O 93 (Ga2Zn2) 3.57 -2.60 -3.03 -2.92 -3.14 0.39", "Ga 39 (4 O) 3.65 -10.3 -12.4 -12.6 -12.8 0.43", "Ga 17 (4 O) 3.66 -13.1 -14.5 -14.6 -15.3 0.89", "Zn 69 (4 O) 3.76 19.3 -23.2 -23.5 -24.4 0.48", "O 104 (Ga2Zn2, was GaZn2) 3.81 4.14 -3.04 -2.91 -3.15 0.27", "O 117 (Ga3Zn, was Ga2Zn2) 3.82 -3.97 -2.50 -2.35 -2.54 0.64", "Zn 65 (5 O, was 6 O) 3.83 19.4 19.5 19.9 19.8 0.24", "Ga 27 (5 O, was 4 O) 3.93 21.0 -14.0 -14.1 -14.4 0.92", "Ga 13 (4 O) 4.00 20.4 18.1 18.1 18.7 0.97"]}, "run_times": ["r²SCAN ground state, with core levels and field gradients, in VASP, 2 runs (167 to 168 atoms): 660 to 673 s each on 16 vCPUs (AMD EPYC, Intel Xeon).", "LAK ground state, with core levels and field gradients, in VASP (167 atoms): 657 s on 16 vCPUs (AMD EPYC).", "HSE06 ground state, with core levels and field gradients, in VASP (167 atoms): 3,785 s on 16 vCPUs (AMD EPYC)."]}